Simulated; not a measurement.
{"formula": "SnCl2", "space_group": "Pnma", "property": "an insulator's quasiparticle gap, as photoemission measures it", "method": {"name": "a repeat of G₀W₀, starting from the crystal as relaxed in r²SCAN+rVV10", "program": "VASP 6.6.1", "settings": {"start": "r²SCAN"}, "as_run": ["G₀W₀ was repeated only on a coarser k-mesh and with the smaller bases, with no estimate of the repeat's own error. The corrections for finer meshes and for the largest basis are our DFT code's in both results, and are unchecked."], "by_quantity": ["band gap, least direct gap: G₀W₀ from r²SCAN"], "the_first_calculation_in_general": "One step of many-body perturbation theory corrects a starting functional's band edges for screened exchange and correlation. Excitons, phonons and spin–orbit coupling, which usually lower absorption edges, are left out. Started from r²SCAN it averaged 0.1 eV above 24 simple solids' measured gaps, and started from HSE06 0.3, scattering by 0.2. From r²SCAN, shallow filled d levels left gaps too narrow, by 1.4 eV in CuCl and 0.5 in ZnO, probably partly because our basis is incomplete. Our DFT code calculates the quasiparticle levels. Our own scripts extrapolate them in plane waves and k-points, interpolate the corrections onto the crystal's denser bands, and for heavy atoms may estimate spin–orbit coupling from its effect in r²SCAN."}, "caution": "Some of these results are doubtful; see the notes after them.", "structure": {"cell": {"a": 7.828, "b": 4.315, "c": 9.305}, "sites": [["Sn", "4c", 0.2306, 0.25, 0.0708], ["Cl", "4c", 0.0226, 0.25, 0.848], ["Cl", "4c", 0.143, 0.25, 0.4222]], "relaxed_in": "r²SCAN+rVV10", "starting_structure": "a measured one from the Crystallography Open Database"}, "values": {"band_gap_by_G₀W₀_from_r²SCAN_in_eV": 4.81, "least_direct_gap_by_G₀W₀_from_r²SCAN_in_eV": 5.03, "excess_of_the_least_direct_gap_over_the_band_gap_by_G₀W₀_from_r²SCAN_in_eV": 0.22}, "notes_on_the_results": {"notes": ["VASP repeated G₀W₀ from r²SCAN on the ground state's structure, with its own PAW files, on 2 k-points. A band edge lies off that mesh, so the two codes are taken to differ there as they do on it. VASP also repeated the runs that extrapolate the basis, up to a cutoff of 165 eV in the screening, on a coarse mesh. The corrections for finer meshes and higher cutoffs are our DFT code's.", "Band gap by G₀W₀: 4.81 eV with VASP's runs in place of those of our DFT code, against 4.79 from our DFT code alone. The least direct gap is 5.03 eV, against 5.01.", "G₀W₀ was repeated only on a coarser k-mesh and with the smaller bases, with no estimate of the repeat's own error. The corrections for finer meshes and for the largest basis are our DFT code's in both results, and are unchecked."]}, "run_times": {"this_calculation": ["VASP, G₀W₀@r²SCAN quasiparticle energies with their ground state, 2 runs (12 atoms, 2 k-points): 7.1 min (784 bands, 100 eV screening cutoff) and 7.1 min (832 bands, 105 eV screening cutoff) on 16 vCPUs (AMD EPYC).", "VASP, G₀W₀@r²SCAN quasiparticle energies with their ground state (12 atoms, 2 k-points, 1,560 bands, 165 eV screening cutoff): 6.5 min on 60 vCPUs (Intel Xeon).", "Together these used 10 vCPU-hours."]}}